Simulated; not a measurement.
{"formula": "GeVTe3", "space_group": "R-3", "property": "magnetic ground state among collinear orders", "method": {"name": "r²SCAN+rVV10", "program": "dft", "known_error": "On metals of V to Ni other than oxides and halides in our tests, it told rightly whether a magnet has a net moment or is an antiferromagnet in 82 of 96, made strong magnets' net moments 14% too large on average, and gave moments to 13 of 22 that have no magnetic order. Its competing phases and elements may have used any of our builds. Put on one zero, their energies agreed within 0.13 meV per atom in nine of ten, but about one magnetic run in fifty ended in another state."}, "notes": ["The moments are spins alone, and a site's is that within a sphere whose radius is about 0.4 of its atom's shortest bond.", "The values with spin–orbit coupling rest on a further run, with no atom moved and the spins started along c. All the others leave it out.", "Plain r²SCAN's moments in the antiferromagnetic metals that we tested were about right where the measured ones are large, but 1 to 2 μB too high where those are about 2 μB or less. Plain r²SCAN also gives moments, small or large, to many metals that have no magnetic order."], "caution": "Some of these results are doubtful; see the notes after them.", "values": {"magnetic_order": "antiferromagnetic", "kind_of_order_is_decided_in_this_method": false, "net_moment_μB_per_formula_unit": 0.0, "site_moments_μB": {"V": [1.99, -1.99], "Te": [0.06, -0.06, 0.0]}, "with_spin_orbit": {"sizes_of_spin_moments_μB": {"V": 2.03}}, "without_it_on_the_same_k_points": {"sizes_of_spin_moments_μB": {"V": 2.0}}, "list_of_orders": [{"order": "the ground state's order (spins opposed in 1/3 of the V–V pairs at 4.01 Å and none at 6.76 Å)", "energy_meV_per_magnetic_atom": -8.4}, {"order": "spins opposed in 1/3 of the V–V pairs at 4.01 Å and all at 6.76 Å", "energy_meV_per_magnetic_atom": -7.4}, {"order": "spins opposed in 2/3 of the V–V pairs at 4.01 Å and none at 6.76 Å", "energy_meV_per_magnetic_atom": -2.9}, {"order": "spins opposed in 2/3 of the V–V pairs at 4.01 Å and all at 6.76 Å", "energy_meV_per_magnetic_atom": -2.3}, {"order": "parallel spins", "energy_meV_per_magnetic_atom": 0}, {"order": "spins opposed in all of the V–V pairs at 4.01 Å and all at 6.76 Å", "energy_meV_per_magnetic_atom": 0.4}]}, "structure": {"cell": {"a": 6.916, "c": 20.416}, "sites": [["Ge", "6c", 0, 0, 0.0585], ["V", "6c", 0, 0, 0.3344], ["Te", "18f", 0.0019, 0.3661, 0.915]], "relaxed_in": "r²SCAN+rVV10", "starting_structure": "a calculated one from the Open Quantum Materials Database"}, "ground_state": {"method": "r²SCAN+rVV10", "program": "dft", "energy_above_hull_meV_per_atom": 44}, "notes_on_the_results": {"notes": ["By their coarse meshes of k-points, the list's energies can be several meV off.", "The magnetic order is undecided, since the lowest states are too close to rank with confidence. One of them has a net moment of 2.0 μB per formula unit, and the values are for another. Spins are opposed in 1/3 of the V–V pairs at 3.99 Å. The spins form (101) layers 1.9 to 3.8 Å apart, two up and two down.", "This is the lowest state found from nine collinear starts. The list's distances and energies, per V, are from rougher runs with fewer k-points, on the structure to which parallel spins first relaxed. With the two compared states relaxed and with the full k-points, this state lies 3.7 meV per V below parallel spins. The list leaves out further states, from −0.9 up.", "Parallel spins gain 7.7 meV per V by a distortion that changes the crystal's symmetry, to which an opposed order led, and the comparison allows for that.", "In its magnetic order, a distortion strains the crystal by up to 0.9% and shifts atoms by up to 0.09 Å, which is averaged out in the structure that is given. Before that averaging, V has 6 Te at 2.77 to 2.84 Å.", "The ground state's bands, in r²SCAN+rVV10, touch or overlap only slightly, and that functional can close a real gap.", "Spin–orbit coupling takes the ground state's density of states at the Fermi level from 0.09 to 0.23 per eV per atom."]}}